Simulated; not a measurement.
{"material": "amorphous In₁₄Sb₁₀Se₇₆", "family": "selector and phase-change alloys", "design": {"base": "Se", "second": "Sb", "second_percent": 10, "third": "In", "third_percent": 14, "fourth": null, "fourth_percent": 0}, "nominal_atomic_percent": {"In": 14.0, "Sb": 10.0, "Se": 76.0}, "method": "One cell of this glass. A learned potential (a NEP) made a melt of about 100 atoms at 1400 K. The DFT code then cooled it on r²SCAN+rVV10's own forces, from 1200 to 300 K at 14 K/ps under 0.3 GPa, at Γ, with large-core PAW datasets, a cutoff of 300 eV, a smearing of 0.15 eV, steps of 10 fs and a loose convergence of the electrons. It then relaxed the atoms and the volume at 0 K, with its usual datasets. One cell's values scatter about the glass's. The load was chosen to bring six trial glasses near their measured densities when a learned potential cooled them. So fast a quench leaves more disorder than a real glass has, and the composition may really crystallise or unmix. The DFT code calculated the cells in r²SCAN+rVV10 at Γ, without spin. A cell counts as relaxed if no force is over 0.15 eV/Å. A learned potential proposes how the ions follow a strain or a field, and directions in which it slides are pinned. That can leave one cell's modulus a fifth too high. The moduli are Voigt's averages, an upper bound. Neighbours are counted within 0.4 Å of the sum of their covalent radii but not across four-membered rings, and their means are over the atoms. The mean bond length averages each kind of bond's median. The formation energy is from the elements' crystals, in the same build and at the same cutoff but on their own k-meshes, with no correction. The electrons' responses are plain r²SCAN's. ε∞ and the Born charges are by perturbation theory, on a shifted 2×2×2 mesh. The spectrum is the DFT code's, of independent electrons on a 2×2×2 mesh, with the empty bands raised by HSE06's shift. Tauc's line is fitted where α is 100,000 to 400,000 per cm. The index is at 1550 nm, from that spectrum alone. The index leaves out the defects' absorption, below the Tauc gap or under 0.25 eV in r²SCAN. From that cut up to the foot of the range of Tauc's fit, or to 0.2 eV above the cut if that is higher, ε₂ is capped by a curve of Tauc's form, (1 − cut/E)², which is scaled to meet the spectrum there, so that ε₂ falls to zero with no step. That shape is a choice. The cut, and the share of ε₂ that the cap keeps, are the whole glass's. A nearly gapless cell's index can be a fifth from the others'. In plain r²SCAN this cell's gap is 1.22 eV at Γ, but 1.15 eV on the spectrum's mesh, so a gap at Γ overstates its band gap.", "check_against_measurements": "None of these values has been checked against measurements.", "atoms_in_the_cell": {"In": 14, "Sb": 10, "Se": 76}, "density_g_per_cm3": 4.873, "youngs_modulus_gpa": null, "mean_coordination": 2.62, "mean_bond_length_angstrom": 2.561, "formation_energy_ev_per_atom": -0.194, "static_dielectric_constant": 14.569, "refractive_index": 2.838, "tauc_gap_ev": 1.482, "bulk_modulus_gpa": null, "shear_modulus_gpa": null, "electronic_dielectric_constant": 8.331, "hse06_gap_between_levels_at_gamma_ev": 1.696, "failures": [], "structure_relaxed_by_dft": {"cubic_cell_side_angstrom": 14.435, "positions_angstrom": {"In": [[9.256, 2.336, 3.664], [0.251, 6.205, 4.175], [0.778, 2.933, 1.0], [2.334, 9.859, 3.235], [5.751, 2.823, 4.049], [2.084, 13.272, 1.754], [0.769, 3.427, 12.069], [2.89, 2.382, 9.565], [7.291, 0.623, 6.664], [0.214, 3.229, 7.099], [8.397, 5.823, 4.563], [13.577, 0.693, 10.16], [3.486, 4.987, 6.668], [12.859, 9.734, 5.422]], "Sb": [[8.629, 8.833, 10.975], [1.752, 10.54, 13.035], [11.757, 7.91, 12.683], [12.853, 11.277, 10.811], [8.078, 12.933, 0.928], [1.396, 10.055, 7.387], [4.12, 12.854, 5.127], [10.417, 12.203, 4.291], [8.06, 12.308, 8.798], [8.991, 9.127, 6.548]], "Se": [[14.391, 6.376, 0.541], [6.663, 6.335, 13.535], [14.019, 7.774, 11.333], [10.7, 12.551, 1.257], [3.735, 1.528, 3.004], [4.603, 13.596, 11.909], [11.282, 0.976, 4.568], [1.485, 0.935, 11.33], [12.976, 2.8, 13.364], [7.076, 7.885, 5.318], [1.956, 3.02, 3.487], [9.637, 4.154, 12.532], [10.5, 9.47, 4.265], [4.144, 0.862, 13.661], [6.491, 3.191, 6.663], [13.604, 4.75, 2.206], [0.373, 1.729, 4.663], [13.568, 8.776, 7.664], [7.808, 10.663, 2.143], [12.906, 1.002, 2.841], [12.072, 13.589, 11.518], [9.75, 1.604, 9.596], [8.902, 7.364, 1.472], [5.754, 3.657, 11.943], [7.871, 11.824, 13.013], [12.794, 12.309, 5.181], [4.972, 9.162, 11.952], [12.103, 5.993, 5.591], [5.462, 2.381, 10.009], [11.563, 10.498, 12.884], [10.817, 8.563, 9.525], [1.396, 12.052, 9.298], [1.858, 13.851, 7.889], [14.337, 8.682, 3.511], [11.598, 4.727, 13.648], [5.032, 11.495, 3.078], [9.561, 1.761, 0.988], [9.751, 0.28, 7.618], [8.763, 3.78, 6.275], [14.119, 0.412, 7.607], [5.783, 13.558, 8.108], [9.787, 5.195, 10.368], [4.666, 5.692, 8.83], [8.209, 11.612, 6.224], [4.454, 10.743, 6.608], [1.064, 4.333, 9.685], [1.691, 12.388, 4.244], [2.341, 4.266, 13.909], [2.993, 2.392, 6.925], [7.841, 6.458, 10.174], [6.097, 2.062, 13.691], [7.165, 9.8, 9.043], [6.58, 7.349, 1.28], [4.642, 6.914, 12.557], [10.93, 10.86, 9.007], [4.471, 8.015, 8.751], [4.596, 5.461, 4.344], [2.216, 8.476, 9.281], [0.929, 11.003, 1.001], [1.307, 7.945, 12.913], [6.886, 13.602, 11.766], [11.407, 0.407, 0.765], [4.197, 10.298, 13.861], [1.059, 5.821, 6.575], [7.553, 4.142, 2.651], [12.133, 4.153, 7.215], [4.697, 13.239, 1.443], [2.859, 6.014, 2.738], [9.413, 9.543, 0.709], [3.524, 8.903, 5.431], [11.842, 2.666, 9.634], [7.302, 0.468, 4.077], [10.809, 5.413, 3.694], [12.721, 8.034, 0.669], [3.451, 7.999, 1.652], [0.512, 0.415, 0.519]]}}, "notes_on_the_results": {"why_null": "Values of youngs_modulus_gpa, bulk_modulus_gpa and shear_modulus_gpa that aren't known to be sound are left out."}, "run_times": ["melt and quench on a learned NEP in LAMMPS, and an anneal on PET-MAD-S 1.6, of which only 4 hot melts are used here, 6 runs (100 atoms): 724 to 1,084 s each on 4 vCPUs (AMD EPYC, Intel Xeon).", "r²SCAN+rVV10 dynamics in the DFT code, for one of a quench's four stages, 16 runs (100 atoms): 198 to 290 s each on one H100.", "r²SCAN+rVV10 relaxation, 4 runs (100 atoms): 118 to 284 s each on 8 vCPUs (AMD EPYC, Intel Xeon).", "r²SCAN optical spectrum and HSE06 levels in the DFT code, 4 runs (100 atoms): 156 to 475 s each on 16 vCPUs (Intel Xeon).", "r²SCAN+rVV10 elastic constants in the DFT code, with the ions' moves proposed by the learned potential PET-MAD-S 1.6, 4 runs (100 atoms): 207 to 406 s each on 16 vCPUs (AMD EPYC, Intel Xeon).", "r²SCAN response to a field in the DFT code, 4 runs (100 atoms): 22 to 28 s each on one H100.", "r²SCAN+rVV10 force constants in the DFT code, along moves proposed by the learned potential PET-MAD-S 1.6, 4 runs (100 atoms): 148 to 191 s each on 16 vCPUs (AMD EPYC, Intel Xeon)."]}